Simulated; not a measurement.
{"formula": "SrCu2GeS4", "space_group": "P3_221", "property": "point defect", "of": {"defect": "Ge on Cu's site"}, "method": {"name": "HSE06 supercell at one k-point, with the atoms held where r²SCAN left them after a search in PBEsol, and corrected for its size", "program": "VASP 6.6.1, with our DFT code for the band gap and the permittivities, and pydefect 0.10.1 for the correction", "known_error": "This sort of defect wasn't checked systematically, but donors' levels deeper than 0.1 eV were 0.3 eV from measured ones on average, and anion vacancies' 0.5 eV."}, "notes": ["VASP then ran HSE06 on six of the defect's structures and on the perfect cell, with the atoms held. Those are the states that were stable in r²SCAN or might become so, and the hybrid hasn't tested any other charge. The valence-band top is the perfect cell's highest level, moved by r²SCAN's step from its k-point to the true top, and the gap of 2.4 eV is HSE06's by our DFT code.", "Only the nearest neighbours are listed, so longer bonds may be left out.", "The remaining notes are on the crystal's structure and ground state.", "r²SCAN puts Cu's and Ag's filled d levels too high, so such a compound's gap is typically 0.6 to 1.1 eV too narrow, and can close."], "caution": "Some of these results are doubtful; see the notes after them.", "structure": {"cell": {"a": 6.138, "c": 15.208}, "sites": [["Sr", "3a", 0.4454, 0, "2/3"], ["Cu", "6c", 0.0752, 0.4237, 0.5782], ["Ge", "3b", 0.2854, 0, "1/6"], ["S", "6c", 0.0371, 0.5277, 0.948], ["S", "6c", 0.1022, 0.7674, 0.5022]], "relaxed_in": "r²SCAN", "starting_structure": "a measured one from the Crystallography Open Database"}, "values": {"host_band_gap_eV": 2.39, "stable_charges": null, "transition_levels": [{"charges": "+1/-2", "above_valence_band_eV": null, "below_conduction_band_eV": null}]}, "ground_state": {"method": "r²SCAN", "program": "our DFT code", "energy_above_hull_meV_per_atom": 0, "magnetic_order": "none"}, "notes_on_the_results": {"notes": ["Charges from +3 to −3 were calculated, in a supercell of 72 atoms whose images lie 10.6 Å apart. There, at one mean-value k-point, away from Γ, VASP relaxed 29 defect structures with PBEsol, and then, with r²SCAN, the best at each charge that the defect held. A relaxation stops, often at its first step in the second functional, once it is predicted to gain under 4 meV more in the first or 8 meV in the second, and that gain is counted. One that runs out of steps may have up to 50 meV left. The size correction (after Kumagai and Oba) uses a static permittivity of 10.7 to 11.0 by axis. Of two sites it is on the one that is lowest at a charge of +3, by 0.01 eV in PBEsol. Its other charges were started only there, and on another site its levels may differ.", "The study in r²SCAN has these doubts. At a charge of −1 the search missed a lower structure, that of the next charge, so its energy and levels aren't settled. The hybrid ran only on its structures, so a level beside a charge of −1 isn't settled here either.", "As the Fermi level rises through the gap, the defect's charge seems to go from +1 to −2. (+1/−2) isn't settled, and came out 1.71 eV above the valence-band top and 0.68 eV below the conduction-band bottom. It takes more than one electron at once (negative U), and there the charge 0 lies 0.09 eV higher and −1 lies 0.39 eV higher.", "Counting from the valence-band top, the study from r²SCAN's energies, in the same gap, has (+1/−2) at 1.65 eV. Not all of that study's levels are settled.", "At a charge of +1, it has 3 S at 2.41 to 2.44 Å, where Cu had 4 S at 2.29 to 2.34 Å (of which 1 S is now 3.81 Å away), and lies 1.5 Å off the site. At a charge of −2, with one unpaired electron and 55% of the atoms' spin on one Ge and two S, it has 2 S at 2.23 to 2.43 Å and 1 Ge at 2.48 Å, where Cu had 4 S at 2.29 to 2.34 Å (of which 2 S are now 3.23 to 3.28 Å away), and lies 1.5 Å off the site, and one S atom has moved 1.6 Å off its site.", "Not every starting structure settled in the search for a distortion that traps an electron at a charge of +3, so a lower state at a charge of +2 may have been missed.", "The remaining notes are on the crystal's structure and ground state.", "The crystal's relaxation began in space group P3_2 with 24 atoms in the primitive cell, and ended within 0.03 Å of the higher symmetry of space group P3_221.", "An estimate puts this formula's other structure higher. It rests on a stored DFT result in ABINIT's r²SCAN, shifted by a fit to the scale of our DFT code's r²SCAN. Only the shift depends on a structure that a learned potential relaxed."]}, "run_times": {"this_property": ["Our DFT code, r²SCAN single point, 2 runs (24 atoms): 23 s (72 k-points) and 28 s (32 k-points) on 4 vCPUs.", "Our DFT code, HSE06 single point with band energies (24 atoms, 32 k-points, bands at 4 k-points): 4.4 min on 16 vCPUs (AMD EPYC).", "Our DFT code, r²SCAN single point with band energies (24 atoms, 50 k-points, bands at 4 k-points): 16 s on 16 vCPUs (AMD EPYC).", "Our DFT code, r²SCAN DFPT Γ-point phonons, permittivity and Born charges with their ground state (24 atoms, 36 k-points, further k-points of its own for the field's response): 4.0 min on 16 vCPUs (Intel Xeon).", "pydefect, finite-size charge corrections, 39 runs: 2 to 5 s each on 4 vCPUs, summing to 99 s.", "Its runs, timed or not, include those on the perfect crystal, and the semilocal search for the defect's structures."]}}